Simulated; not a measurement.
{"material": "P6₃mc BeO(11-20) on Fm-3m ZrN(100)", "what": "A dielectric film's permittivity, and the inverse capacitance of its ideal interface, calculated in r²SCAN+rVV10", "check_against_measurements": "The interface capacitance from this method failed its check against measurements, so it is only an ideal, abrupt interface's and shouldn't be taken for a real device's. On six measured capacitors it did worse than guessing, being about 60 m²/F too low for two of amorphous Al₂O₃, for which sapphire stood in, and from 7 too low to 9 too high for the others. The permittivities were far better than guessing, but also missed the bars that were set beforehand: the static one through a few crystals with soft modes, and the electronic one narrowly.", "cell": {"method": "Both lattices are from r²SCAN+rVV10 in VASP, and the electrode is strained to fit the film. This is the pair's smallest fit, whose faces needn't be those that would grow. The learned potential PET-MAD, with D3's dispersion, relaxed 32 placings and chose the endings and how the two lie. r²SCAN+rVV10 in our DFT code then relaxed the stack to 0.01 eV/Å, within any symmetry that it nearly had, and with the electrode's last 3 Å held where that potential left it. The DFT runs have no spin. It wasn't searched for unstable modes, and nothing tests whether the two would react.", "film": {"bulk_lattice_lengths_A": [2.689, 2.689, 4.366], "atoms": 64, "thickness_between_outer_atoms_A": 20.1, "plane_at_the_interface_before_relaxing": "2 Be and 2 O"}, "electrode": {"bulk_lattice_lengths_A": [4.58, 4.58, 4.58], "atoms": 20, "thickness_between_outer_atoms_A": 9.5, "plane_at_the_interface_before_relaxing": "2 Zr and 2 N", "strain_in_the_plane": "+1.7% and −4.7%"}, "shortest_distance_across": "1.87 Å, from the electrode's N to the film's Be"}, "definitions": "The permittivity is along the film's normal. For a film of thickness t, 1/C per area is t/(ε ε₀) plus this one interface's inverse capacitance, and a capacitor's other interface adds its own. t counts from where the film would begin if all its atoms had the density of its middle, and each Å by which that plane is moved into the film adds 11.29/ε m²/F. A negative value only means that the film acts thinner than t. The added oxide thickness is the same quantity in Å of SiO₂. The electrode's imperfect screening is included. A small part of that, the Fermi level's rise within its bands, was worked out from its levels outside the program. Here t counts from 1.12 Å above the electrode's highest atom. Our DFT code's own output counts t from the input's dielectric_boundary, midway between the two sides, and lacks that small part, so it prints another value.", "with_relaxed_ions": {"method": "r²SCAN+rVV10, on 6×6 k-points with 0.15 eV of Gaussian smearing. A charged sheet over the film draws in 3×10¹² electrons per cm², and the values come from a straight line through the potential's change in the film. The ions relax in its field, at 0 K, with the film free along its normal and in shear but clamped in its plane. Constant forces cancel those that the first relaxation left.", "program": "Our DFT code (PAW, 500 eV)", "known_error": "The permittivity was a median of 4% from measurements at room temperature, on 39 crystals, but four of the five measured above 30 came out 18 to 110% too high. The inverse capacitance failed its check, and in trials on about 40 stacks a thicker film, a tighter relaxation or an electrode's finer k-mesh moved it by up to 0.8 m²/F, but for one that then fell into another structure.", "errors_from_the_lines_bend_and_any_leak_alone": {"permittivity": 0.006, "inverse_capacitance_m2_per_F": 0.02}, "static_permittivity": 6.69, "inverse_interface_capacitance_m2_per_F": 0.2, "added_oxide_thickness_A": 0.1}, "with_frozen_ions": {"method": "r²SCAN+rVV10, on 6×6 k-points with 0.15 eV of Gaussian smearing. A charged sheet over the film draws in 3×10¹² electrons per cm², and the values come from a straight line through the potential's change in the film. The ions are frozen.", "program": "Our DFT code (PAW, 500 eV)", "known_error": "The permittivity was 5% too high on average, against 36 measured crystals. This inverse capacitance wasn't compared with measurements. A k-mesh twice as fine moved it by up to 0.3 m²/F on ten electrodes. VASP repeated it within 0.5 on five of the six stacks that had a value in both codes.", "errors_from_the_lines_bend_and_any_leak_alone": {"permittivity": 0.002, "inverse_capacitance_m2_per_F": 0.02}, "electronic_permittivity": 2.95, "inverse_interface_capacitance_m2_per_F": 2.6, "added_oxide_thickness_A": 0.9}, "bulk_crystal": {"method": "The dielectric response of the film's bulk crystal in r²SCAN+rVV10, along the film's normal, at 0 K and in a fixed cell", "program": "our DFT code", "known_error": "Against measurements, the electronic value was 5% too high on average (41 crystals). The static one was a median of 5% off (43), but up to 60% too high where a mode is soft, and over three times too high in rutile.", "pressure_at_this_lattice_GPa": -0.4, "static_permittivity": 6.71, "electronic_permittivity": 2.95}, "structure": {"about": "As relaxed above. The first 64 atoms are the film's.", "cell_in_the_plane_A": [[4.366, 0.0], [0.0, 4.657]], "symbols": "Be Be O O Be Be O O Be Be O O Be Be O O Be Be O O Be Be O O Be Be O O Be Be O O Be Be O O Be Be O O Be Be O O Be Be O O Be Be O O Be Be O O Be Be O O Be Be O O Zr N Zr N Zr N Zr N Zr N Zr N Zr N Zr N Zr N Zr N", "positions_A": "4.26 0.61 37.22; 2.08 4.05 37.22; 2.76 0.75 37.40; 0.58 3.91 37.40; 0.01 3.09 36.14; 2.19 1.57 36.14; 2.73 3.11 36.10; 0.54 1.55 36.10; 4.37 0.77 34.72; 2.19 3.88 34.72; 2.72 0.78 34.74; 0.54 3.88 34.74; 4.37 3.11 33.40; 2.19 1.55 33.40; 2.73 3.10 33.39; 0.54 1.55 33.39; 4.37 0.78 32.05; 2.19 3.88 32.05; 2.72 0.78 32.05; 0.54 3.88 32.05; 4.37 3.11 30.71; 2.19 1.55 30.71; 2.72 3.10 30.71; 0.54 1.55 30.71; 4.37 0.78 29.37; 2.19 3.88 29.37; 2.72 0.78 29.37; 0.54 3.88 29.37; 4.37 3.11 28.02; 2.19 1.55 28.02; 2.72 3.10 28.02; 0.54 1.55 28.02; 4.37 0.78 26.68; 2.19 3.88 26.68; 2.72 0.78 26.68; 0.54 3.88 26.68; 4.37 3.11 25.34; 2.19 1.55 25.34; 2.72 3.10 25.34; 0.54 1.55 25.34; 4.37 0.78 23.99; 2.19 3.88 23.99; 2.72 0.78 23.99; 0.54 3.88 23.99; 4.37 3.11 22.65; 2.19 1.55 22.65; 2.72 3.10 22.65; 0.54 1.55 22.65; 4.37 0.78 21.31; 2.18 3.88 21.31; 2.72 0.78 21.30; 0.54 3.88 21.30; 4.37 3.10 19.96; 2.18 1.56 19.96; 2.72 3.11 19.97; 0.53 1.55 19.97; 4.36 0.77 18.63; 2.18 3.89 18.63; 2.72 0.77 18.60; 0.54 3.89 18.60; 4.36 3.08 17.29; 2.17 1.57 17.29; 2.74 3.09 17.36; 0.55 1.57 17.36; 0.29 1.16 6.22; 0.29 3.49 6.00; 0.29 3.49 8.42; 2.48 3.49 8.39; 0.30 1.16 10.69; 0.30 3.49 10.73; 0.30 3.50 13.05; 0.30 1.16 12.95; 0.31 1.15 15.23; 0.31 3.51 15.49; 2.48 3.49 6.22; 2.48 1.16 6.00; 2.48 1.16 8.42; 0.29 1.16 8.39; 2.48 3.49 10.69; 2.48 1.17 10.73; 2.48 1.16 13.05; 2.48 3.50 12.95; 2.49 3.51 15.23; 2.50 1.14 15.49"}, "run_times": ["structure search with the learned potential PET-MAD and D3 (84 atoms): 297 s on 16 vCPUs (AMD EPYC).", "r²SCAN+rVV10 relaxation of the stack in our DFT code (84 atoms): 81 s on 16 vCPUs (AMD EPYC).", "r²SCAN+rVV10 gating of the stack with frozen ions in our DFT code (84 atoms): 176 s on 16 vCPUs (AMD EPYC).", "r²SCAN+rVV10 gating of the stack with relaxed ions in our DFT code (84 atoms): 484 s on 16 vCPUs (AMD EPYC).", "r²SCAN+rVV10 dielectric response of the bulk crystal in our DFT code (4 atoms): 13 s on 16 vCPUs (AMD EPYC)."]}